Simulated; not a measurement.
{"formula": "Y3Mg3IrPdCu", "space_group": "P-6", "property": "relaxed structure and formation energy", "method": {"name": "r²SCAN", "program": "dft", "known_error": "On alloys and other crystals with few anions or none in our tests, it missed measured formation enthalpies by 0.05 eV per atom and volumes by 1.5% on average. Its competing phases and elements may have used one too. Put on one zero, their energies agreed within 0.13 meV per atom in nine of ten, but about one magnetic run in fifty ended in another state."}, "notes": ["A learned potential took the relaxation's first steps, and DFT finished it. No distortion of lower symmetry was looked for, except any that an order of spins or orbitals brings, so the crystal may be unstable against one.", "The values with spin–orbit coupling rest on a further run, with no atom moved. All the others leave it out.", "The hull is built from a list of measured and predicted phases of these elements, in the same method. Most of those were relaxed by a learned potential and then loosely by DFT, which in a few left the potential's cell as it was.", "In our tests the cohesive energies of 22 transition metals missed by 0.4 eV per atom on average, and a compound carries its elements' errors in proportion.", "The states at the Fermi level are averaged over about 0.1 eV.", "Our list of phases has no other structure of this formula, so none was compared."], "values": {"formation_energy_eV_per_atom": -0.551, "energy_above_hull_meV_per_atom": 0, "cohesive_energy_eV_per_atom": 4.17, "band_gap_eV": 0.0, "states_at_fermi_level_per_eV_per_atom": 0.73, "unenhanced_sommerfeld_coefficient_mJ_per_K2_per_mol_of_atoms": 1.73, "density_g_per_cm3": 6.14, "volume_Å3_per_atom": 21.1, "magnetic_order": "none", "formation_energy_with_spin_orbit_eV_per_atom": -0.546, "band_gap_with_spin_orbit_eV": 0.0, "states_at_fermi_level_with_spin_orbit_per_eV_per_atom": 0.72, "dimensions_of_bonding": 3, "is_polar": false, "nearest_neighbours_Å": {"Mg–Cu": 2.69, "Mg–Ir": 2.87, "Mg–Pd": 2.87, "Y–Ir": 2.92}, "neighbours": {"Y": "2 Ir at 2.92 Å, 2 Pd at 3.05 Å, 1 Cu at 3.09 Å and 6 Mg (2 at 3.22, 2 at 3.30 and 2 at 3.38 Å)", "Mg": "2 Cu at 2.69 Å, 1 Pd at 2.87 Å, 1 Ir at 2.87 Å, 2 Mg at 3.15 Å and 6 Y (2 at 3.22, 2 at 3.30 and 2 at 3.38 Å)", "Ir": "3 Mg at 2.87 Å and 6 Y at 2.92 Å", "Pd": "3 Mg at 2.87 Å and 6 Y at 3.05 Å", "Cu": "6 Mg at 2.69 Å and 3 Y at 3.09 Å"}, "shortest_distances_of_other_pairs_Å": {"Y–Y": 3.73, "Ir–Ir": 3.95, "Pd–Pd": 3.95, "Cu–Cu": 3.95}, "lowest_mixture_of_other_formulas": [{"formula": "Y3Mg3Ir2Pd", "space_group": "P-62m", "share_of_atoms": 0.5, "formation_energy_eV_per_atom": -0.71, "structure_is_from": "OQMD"}, {"formula": "Y3Mg3Pd2Cu", "space_group": "P-62m", "share_of_atoms": 0.25, "formation_energy_eV_per_atom": -0.532, "structure_is_from": "OQMD"}, {"formula": "Y2MgCu2", "space_group": "P4/mbm", "share_of_atoms": 0.159, "formation_energy_eV_per_atom": -0.232, "structure_is_from": "the Materials Project"}, {"formula": "Y5Mg13Cu5", "space_group": "Cmcm", "share_of_atoms": 0.091, "formation_energy_eV_per_atom": -0.157, "structure_is_from": "the Materials Project"}], "energy_above_that_mixture_meV_per_atom": -12}, "structure": {"cell": {"a": 7.451, "c": 3.95}, "sites": [["Y", "3j", 0.0747, 0.3193, 0], ["Mg", "3k", 0.4224, 0.3335, 0.5], ["Ir", "1b", 0, 0, 0.5], ["Pd", "1d", "1/3", "2/3", 0.5], ["Cu", "1e", "2/3", "1/3", 0]], "relaxed_in": "r²SCAN", "before_relaxation": {"source": "a calculated one from the Open Quantum Materials Database", "space_group": "P-6", "cell": {"a": 7.467, "c": 3.959}, "sites": [["Y", "3j", 0.0743, 0.32, 0], ["Mg", "3k", 0.4205, 0.3329, 0.5], ["Ir", "1b", 0, 0, 0.5], ["Pd", "1d", "1/3", "2/3", 0.5], ["Cu", "1e", "2/3", "1/3", 0]]}}, "notes_on_the_results": {"notes": ["The formation energy is relative to hcp Y (ferromagnetic in r²SCAN, unlike the real metal; the moments lower it by about 40 meV per atom), hcp Mg, fcc Ir, fcc Pd (ferromagnetic in r²SCAN, unlike the real metal; the moments lower it by about 10 meV per atom) and fcc Cu.", "No lower state came from starting with parallel or opposed spins."]}, "run_times": {"relaxation_and_ground_state": ["The learned potential PET-MAD, first guess at the structure, which DFT may not use (9 atoms): 13 s on 4 vCPUs (AMD EPYC).", "r²SCAN single point, 9 runs (9 atoms): from 14 s (225 k-points, light settings) to 49 s (54 k-points, spin-polarised) on 4 vCPUs (AMD EPYC), summing to 3.6 min.", "r²SCAN single point, 5 runs (spin-polarised, light settings): from 16 s (18 atoms, 5×5×5 k-mesh) to 51 s (18 atoms, 180 k-points) on 16 vCPUs, summing to 3.2 min.", "r²SCAN relaxation, 2 runs (9 atoms): 16 s (250 k-points, 5 steps) and 27 s (588 k-points, 7 steps) on 16 vCPUs (AMD EPYC).", "r²SCAN single point with band energies (9 atoms, 270 k-points, bands at 152 k-points): 17 s on 16 vCPUs (AMD EPYC).", "r²SCAN single point with density of states (9 atoms, 128 k-points, 1,024-point k-mesh for the density of states): 32 s on 4 vCPUs (AMD EPYC).", "r²SCAN+SOC single point with density of states (9 atoms, 128 k-points, 1,024-point k-mesh for the density of states): 31 s on 16 vCPUs (AMD EPYC).", "Together these used 93 vCPU-minutes."]}}